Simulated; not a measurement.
{"material": "amorphous La₀.₉Sc₀.₁O₁.₀₉N₀.₂₇ on 4H-SiC", "family": "amorphous insulators on GaN and silicon carbide", "design": {"channel": "4H-SiC", "host": "La", "guest": "Sc", "share": 0.1, "nitrogen": 0.2}, "what": "one periodic stack of amorphous La₀.₉Sc₀.₁O₁.₀₉N₀.₂₇ and 4H-SiC(0001), with two interfaces", "formula": "La35Sc4C120H24N13O51Si120", "method": "Quenched from the melt with the learned potential PET-MAD, and partly relaxed in r²SCAN with the channel's inner planes held. The barriers use this stack's line-up, HSE06 edges for the channel, and dielectric-dependent PBE0 edges for the vibrating glass. The channel is two mirrored halves, whose backs are capped with hydrogen and face each other across a gap.", "check_against_measurements": {"summary": "Barriers for holes were compared with 18 photoemission values from three groups, mostly of simple oxides on GaN. A change of insulator within one group's values was 0.63 eV off, against 1.03 eV for predicting no change, but among the metal oxides alone it was hardly better than predicting no change. Barriers for electrons failed the same check (1.6 eV off, no better than no change), and oxynitrides, the interface's own dipole and the other properties are unchecked.", "properties": {"barrier for holes": {"bar": "missed, with an error in a change of 0.63 eV, where 0.5 was allowed and predicting no change gives 1.03", "least_change_taken_as_resolved": "0.65 eV"}}, "failed": {"barrier for electrons": "an error in a change of 1.63 eV, against a bar of 0.50 and 1.60 for predicting no change"}}, "known_limit": "Against 12 measured cases on GaN and SiC, ten of this method's conduction edges were within about 0.8 eV, as often high as low. MgO's was about 3 eV too low, and that of an oxide of Al and Ti 1.5 eV too high. So a change in the barrier for electrons between insulators was no better than predicting none.", "caveats": ["By our own rule, a cell is partly crystallised if its cations' strongest Bragg peak is over half a perfect crystal's. Glassy ones have 0.15 to 0.4 of it, and some lie between.", "The hybrid's gaps of these glasses can miss those of real films by about 2 eV either way. Silica's is 9.9 eV against a measured 8.9 (Afanas'ev and Stesmans, 2000), and MgO's barriers on GaN are 2.3 eV for holes and 0.1 for electrons, against a measured 1.2 and 2.8 (Supardan and colleagues, 2019)."], "quench_ps": 13.8, "partly_crystallised": false, "strongest_bragg_peak_of_the_cations": 0.357, "barriers_ev": {"electrons": 0.604, "holes": -0.262}, "r2scan_gap_at_one_k_point_ev": 0.227, "largest_force_left_ev_angstrom": 0.268, "structure_from_learned_potential": {"lattice_angstrom": [[9.228, 5.328, 0.0], [-9.228, 5.328, 0.0], [0.0, 0.0, 48.387]], "sites_fractional": [["Si", 0.9878, 0.4908, 0.5671], ["Si", 0.1677, 0.8316, 0.5696], ["Si", 0.0012, 0.0057, 0.5678], ["Si", 0.1663, 0.3379, 0.5673], ["Si", 0.3392, 0.6715, 0.5673], ["Si", 0.3314, 0.1623, 0.5676], ["Si", 0.5002, 0.4986, 0.5692], ["Si", 0.6698, 0.8367, 0.5665], ["Si", 0.5148, 0.0106, 0.5696], ["Si", 0.6655, 0.3332, 0.5582], ["Si", 0.8327, 0.6689, 0.5659], ["Si", 0.8353, 0.1684, 0.5618], ["C", 0.1627, 0.6622, 0.5556], ["C", 0.3367, 0.9978, 0.5553], ["C", 0.1679, 0.1697, 0.5542], ["C", 0.3357, 0.502, 0.5543], ["C", 0.5042, 0.8392, 0.554], ["C", 0.4968, 0.3308, 0.5535], ["C", 0.6653, 0.6666, 0.5537], ["C", 0.8352, 0.0006, 0.5524], ["C", 0.6704, 0.1701, 0.5511], ["C", 0.8318, 0.5023, 0.552], ["C", 0.003, 0.8372, 0.5548], ["C", 0.0014, 0.3356, 0.5523], ["Si", 0.1661, 0.666, 0.5155], ["Si", 0.3335, 0.9986, 0.5156], ["Si", 0.1667, 0.1668, 0.515], ["Si", 0.3341, 0.5007, 0.5151], ["Si", 0.5002, 0.8343, 0.515], ["Si", 0.4984, 0.3329, 0.5139], ["Si", 0.6656, 0.6667, 0.5148], ["Si", 0.8339, 1.0, 0.5138], ["Si", 0.6666, 0.1661, 0.5126], ["Si", 0.8339, 0.5012, 0.5131], ["Si", 0.0012, 0.8349, 0.5152], ["Si", 0.0008, 0.334, 0.5137], ["C", 0.1667, 0.5, 0.5014], ["C", 0.3333, 0.8333, 0.5014], ["C", 0.1667, 1.0, 0.5014], ["C", 0.3333, 0.3333, 0.5014], ["C", 0.5, 0.6667, 0.5014], ["C", 0.5, 0.1667, 0.5014], ["C", 0.6667, 0.5, 0.5014], ["C", 0.8333, 0.8333, 0.5014], ["C", 0.6667, 1.0, 0.5014], ["C", 0.8333, 0.3333, 0.5014], ["C", 0.0, 0.6667, 0.5014], ["C", 0.0, 0.1667, 0.5014], ["Si", 0.1667, 0.5, 0.4623], ["Si", 0.3333, 0.8333, 0.4623], ["Si", 0.1667, 1.0, 0.4623], ["Si", 0.3333, 0.3333, 0.4623], ["Si", 0.5, 0.6667, 0.4623], ["Si", 0.5, 0.1667, 0.4623], ["Si", 0.6667, 0.5, 0.4623], ["Si", 0.8333, 0.8333, 0.4623], ["Si", 0.6667, 1.0, 0.4623], ["Si", 0.8333, 0.3333, 0.4623], ["Si", 0.0, 0.6667, 0.4623], ["Si", 0.0, 0.1667, 0.4623], ["C", 0.1667, 0.6667, 0.4492], ["C", 0.3333, 0.0, 0.4492], ["C", 0.1667, 0.1667, 0.4492], ["C", 0.3333, 0.5, 0.4492], ["C", 0.5, 0.8333, 0.4492], ["C", 0.5, 0.3333, 0.4492], ["C", 0.6667, 0.6667, 0.4492], ["C", 0.8333, 0.0, 0.4492], ["C", 0.6667, 0.1667, 0.4492], ["C", 0.8333, 0.5, 0.4492], ["C", 0.0, 0.8333, 0.4492], ["C", 0.0, 0.3333, 0.4492], ["Si", 0.1667, 0.6667, 0.4102], ["Si", 0.3333, 0.0, 0.4102], ["Si", 0.1667, 0.1667, 0.4102], ["Si", 0.3333, 0.5, 0.4102], ["Si", 0.5, 0.8333, 0.4102], ["Si", 0.5, 0.3333, 0.4102], ["Si", 0.6667, 0.6667, 0.4102], ["Si", 0.8333, 0.0, 0.4102], ["Si", 0.6667, 0.1667, 0.4102], ["Si", 0.8333, 0.5, 0.4102], ["Si", 0.0, 0.8333, 0.4102], ["Si", 0.0, 0.3333, 0.4102], ["C", 1.0, 0.5, 0.3973], ["C", 0.1667, 0.8333, 0.3973], ["C", 0.0, 0.0, 0.3973], ["C", 0.1667, 0.3333, 0.3973], ["C", 0.3333, 0.6667, 0.3973], ["C", 0.3333, 0.1667, 0.3973], ["C", 0.5, 0.5, 0.3973], ["C", 0.6667, 0.8333, 0.3973], ["C", 0.5, 1.0, 0.3973], ["C", 0.6667, 0.3333, 0.3973], ["C", 0.8333, 0.6667, 0.3973], ["C", 0.8333, 0.1667, 0.3973], ["Si", 1.0, 0.5, 0.3582], ["Si", 0.1667, 0.8333, 0.3582], ["Si", 0.0, 0.0, 0.3582], ["Si", 0.1667, 0.3333, 0.3582], ["Si", 0.3333, 0.6667, 0.3582], ["Si", 0.3333, 0.1667, 0.3582], ["Si", 0.5, 0.5, 0.3582], ["Si", 0.6667, 0.8333, 0.3582], ["Si", 0.5, 1.0, 0.3582], ["Si", 0.6667, 0.3333, 0.3582], ["Si", 0.8333, 0.6667, 0.3582], ["Si", 0.8333, 0.1667, 0.3582], ["C", 0.1667, 0.6667, 0.3452], ["C", 0.3333, 0.0, 0.3452], ["C", 0.1667, 0.1667, 0.3452], ["C", 0.3333, 0.5, 0.3452], ["C", 0.5, 0.8333, 0.3452], ["C", 0.5, 0.3333, 0.3452], ["C", 0.6667, 0.6667, 0.3452], ["C", 0.8333, 0.0, 0.3452], ["C", 0.6667, 0.1667, 0.3452], ["C", 0.8333, 0.5, 0.3452], ["C", 0.0, 0.8333, 0.3452], ["C", 0.0, 0.3333, 0.3452], ["H", 0.1667, 0.6667, 0.3231], ["H", 0.3333, 0.0, 0.3231], ["H", 0.1667, 0.1667, 0.3231], ["H", 0.3333, 0.5, 0.3231], ["H", 0.5, 0.8333, 0.3231], ["H", 0.5, 0.3333, 0.3231], ["H", 0.6667, 0.6667, 0.3231], ["H", 0.8333, 0.0, 0.3231], ["H", 0.6667, 0.1667, 0.3231], ["H", 0.8333, 0.5, 0.3231], ["H", 0.0, 0.8333, 0.3231], ["H", 0.0, 0.3333, 0.3231], ["Si", 0.0008, 0.5022, 0.9986], ["Si", 0.1711, 0.8378, 0.9989], ["Si", 0.999, 0.998, 0.0052], ["Si", 0.165, 0.3332, 0.9993], ["Si", 0.3386, 0.6722, 0.9998], ["Si", 0.3292, 0.1657, 0.9984], ["Si", 0.4954, 0.5001, 0.9993], ["Si", 0.6708, 0.8354, 0.9999], ["Si", 0.5026, 0.0037, 0.9989], ["Si", 0.6652, 0.3393, 0.9995], ["Si", 0.8373, 0.6721, 0.9979], ["Si", 0.8369, 0.1673, 0.9992], ["C", 0.1683, 0.669, 0.012], ["C", 0.3357, 0.0032, 0.0125], ["C", 0.1672, 0.1693, 0.0134], ["C", 0.3305, 0.5008, 0.0127], ["C", 0.5038, 0.8377, 0.0129], ["C", 0.496, 0.3329, 0.0124], ["C", 0.6669, 0.6665, 0.0124], ["C", 0.833, 0.0017, 0.0142], ["C", 0.6698, 0.1711, 0.0117], ["C", 0.835, 0.5034, 0.0122], ["C", 0.003, 0.8325, 0.0136], ["C", 0.0006, 0.3353, 0.0124], ["Si", 0.1668, 0.667, 0.0514], ["Si", 0.3339, 0.0007, 0.0516], ["Si", 0.167, 0.1672, 0.0524], ["Si", 0.3327, 0.5001, 0.0518], ["Si", 0.5006, 0.8341, 0.0518], ["Si", 0.4991, 0.333, 0.0516], ["Si", 0.6666, 0.6662, 0.0515], ["Si", 0.8331, 0.0003, 0.0528], ["Si", 0.6673, 0.1676, 0.0514], ["Si", 0.8337, 0.5007, 0.0514], ["Si", 0.0004, 0.8327, 0.0524], ["Si", 0.0, 0.334, 0.0516], ["C", 0.1667, 0.5, 0.0649], ["C", 0.3333, 0.8333, 0.0649], ["C", 0.1667, 1.0, 0.0649], ["C", 0.3333, 0.3333, 0.0649], ["C", 0.5, 0.6667, 0.0649], ["C", 0.5, 0.1667, 0.0649], ["C", 0.6667, 0.5, 0.0649], ["C", 0.8333, 0.8333, 0.0649], ["C", 0.6667, 1.0, 0.0649], ["C", 0.8333, 0.3333, 0.0649], ["C", 0.0, 0.6667, 0.0649], ["C", 0.0, 0.1667, 0.0649], ["Si", 0.1667, 0.5, 0.1041], ["Si", 0.3333, 0.8333, 0.1041], ["Si", 0.1667, 1.0, 0.1041], ["Si", 0.3333, 0.3333, 0.1041], ["Si", 0.5, 0.6667, 0.1041], ["Si", 0.5, 0.1667, 0.1041], ["Si", 0.6667, 0.5, 0.1041], ["Si", 0.8333, 0.8333, 0.1041], ["Si", 0.6667, 1.0, 0.1041], ["Si", 0.8333, 0.3333, 0.1041], ["Si", 0.0, 0.6667, 0.1041], ["Si", 0.0, 0.1667, 0.1041], ["C", 0.1667, 0.6667, 0.1171], ["C", 0.3333, 0.0, 0.1171], ["C", 0.1667, 0.1667, 0.1171], ["C", 0.3333, 0.5, 0.1171], ["C", 0.5, 0.8333, 0.1171], ["C", 0.5, 0.3333, 0.1171], ["C", 0.6667, 0.6667, 0.1171], ["C", 0.8333, 0.0, 0.1171], ["C", 0.6667, 0.1667, 0.1171], ["C", 0.8333, 0.5, 0.1171], ["C", 0.0, 0.8333, 0.1171], ["C", 0.0, 0.3333, 0.1171], ["Si", 0.1667, 0.6667, 0.1561], ["Si", 0.3333, 0.0, 0.1561], ["Si", 0.1667, 0.1667, 0.1561], ["Si", 0.3333, 0.5, 0.1561], ["Si", 0.5, 0.8333, 0.1561], ["Si", 0.5, 0.3333, 0.1561], ["Si", 0.6667, 0.6667, 0.1561], ["Si", 0.8333, 0.0, 0.1561], ["Si", 0.6667, 0.1667, 0.1561], ["Si", 0.8333, 0.5, 0.1561], ["Si", 0.0, 0.8333, 0.1561], ["Si", 0.0, 0.3333, 0.1561], ["C", 1.0, 0.5, 0.169], ["C", 0.1667, 0.8333, 0.169], ["C", 0.0, 0.0, 0.169], ["C", 0.1667, 0.3333, 0.169], ["C", 0.3333, 0.6667, 0.169], ["C", 0.3333, 0.1667, 0.169], ["C", 0.5, 0.5, 0.169], ["C", 0.6667, 0.8333, 0.169], ["C", 0.5, 1.0, 0.169], ["C", 0.6667, 0.3333, 0.169], ["C", 0.8333, 0.6667, 0.169], ["C", 0.8333, 0.1667, 0.169], ["Si", 1.0, 0.5, 0.2081], ["Si", 0.1667, 0.8333, 0.2081], ["Si", 0.0, 0.0, 0.2081], ["Si", 0.1667, 0.3333, 0.2081], ["Si", 0.3333, 0.6667, 0.2081], ["Si", 0.3333, 0.1667, 0.2081], ["Si", 0.5, 0.5, 0.2081], ["Si", 0.6667, 0.8333, 0.2081], ["Si", 0.5, 1.0, 0.2081], ["Si", 0.6667, 0.3333, 0.2081], ["Si", 0.8333, 0.6667, 0.2081], ["Si", 0.8333, 0.1667, 0.2081], ["C", 0.1667, 0.6667, 0.2212], ["C", 0.3333, 0.0, 0.2212], ["C", 0.1667, 0.1667, 0.2212], ["C", 0.3333, 0.5, 0.2212], ["C", 0.5, 0.8333, 0.2212], ["C", 0.5, 0.3333, 0.2212], ["C", 0.6667, 0.6667, 0.2212], ["C", 0.8333, 0.0, 0.2212], ["C", 0.6667, 0.1667, 0.2212], ["C", 0.8333, 0.5, 0.2212], ["C", 0.0, 0.8333, 0.2212], ["C", 0.0, 0.3333, 0.2212], ["H", 0.1667, 0.6667, 0.2433], ["H", 0.3333, 0.0, 0.2433], ["H", 0.1667, 0.1667, 0.2433], ["H", 0.3333, 0.5, 0.2433], ["H", 0.5, 0.8333, 0.2433], ["H", 0.5, 0.3333, 0.2433], ["H", 0.6667, 0.6667, 0.2433], ["H", 0.8333, 0.0, 0.2433], ["H", 0.6667, 0.1667, 0.2433], ["H", 0.8333, 0.5, 0.2433], ["H", 0.0, 0.8333, 0.2433], ["H", 0.0, 0.3333, 0.2433], ["Sc", 0.0115, 0.0272, 0.8101], ["N", 0.0932, 0.2247, 0.8343], ["La", 0.1951, 0.0373, 0.8664], ["O", 0.5922, 0.077, 0.9111], ["La", 0.2276, 0.7084, 0.8681], ["O", 0.6349, 0.5624, 0.8562], ["N", 0.7373, 0.6096, 0.6564], ["O", 0.2006, 0.7577, 0.8195], ["O", 0.6895, 0.8532, 0.5997], ["O", 0.3013, 0.152, 0.965], ["O", 0.9009, 0.0636, 0.9037], ["O", 0.652, 0.6559, 0.7227], ["O", 0.7999, 0.9196, 0.6569], ["O", 0.3313, 0.1607, 0.6009], ["O", 0.0206, 0.235, 0.6581], ["La", 0.1469, 0.5712, 0.6292], ["La", 0.39, 0.0183, 0.6337], ["O", 0.1557, 0.3175, 0.9652], ["O", 0.6018, 0.7854, 0.7727], ["La", 0.6762, 0.4291, 0.6253], ["N", 0.0017, 0.7083, 0.8663], ["La", 0.774, 0.2801, 0.9349], ["La", 0.955, 0.8228, 0.6334], ["O", 0.5057, 0.0079, 0.9651], ["N", 0.2199, 0.4701, 0.7845], ["La", 0.3546, 0.0359, 0.9303], ["O", 0.3406, 0.2117, 0.8962], ["O", 0.3542, 0.6829, 0.6009], ["O", 0.1531, 0.0153, 0.6569], ["La", 0.2685, 0.8313, 0.6982], ["La", 0.4742, 0.2935, 0.7039], ["La", 0.8568, 0.6112, 0.6975], ["La", 0.2622, 0.2793, 0.6353], ["La", 0.5449, 0.8472, 0.9337], ["La", 0.4709, 0.4616, 0.8904], ["N", 0.018, 0.8683, 0.7839], ["N", 0.2698, 0.1023, 0.812], ["O", 0.2371, 0.2753, 0.7045], ["O", 0.1752, 0.8468, 0.9654], ["O", 0.7032, 0.4573, 0.9106], ["O", 0.0115, 0.8577, 0.7163], ["Sc", 0.9912, 0.7331, 0.8182], ["La", 0.4384, 0.5527, 0.7537], ["O", 0.3732, 0.0635, 0.7175], ["O", 0.7165, 0.2344, 0.7829], ["La", 0.5367, 0.6748, 0.6315], ["O", 0.5563, 0.9557, 0.8159], ["N", 0.0787, 0.6209, 0.6747], ["O", 0.6209, 0.6724, 0.9161], ["La", 0.8134, 0.8172, 0.8844], ["Sc", 0.6633, 0.5473, 0.9452], ["La", 0.1723, 0.658, 0.7761], ["La", 0.3282, 0.3474, 0.812], ["O", 0.4571, 0.8882, 0.6683], ["O", 0.3575, 0.9221, 0.7726], ["O", 0.0044, 0.5004, 0.9644], ["La", 0.6109, 0.8103, 0.6935], ["N", 0.5693, 0.0568, 0.603], ["Sc", 0.361, 0.9633, 0.8163], ["O", 0.9432, 0.4552, 0.5997], ["O", 0.4835, 0.2556, 0.6541], ["O", 0.6191, 0.8353, 0.8673], ["La", 0.8337, 0.0942, 0.6255], ["O", 0.2631, 0.4867, 0.8882], ["N", 0.8509, 0.6859, 0.963], ["O", 0.5664, 0.5377, 0.796], ["O", 0.4847, 0.4974, 0.9658], ["O", 0.8821, 0.8642, 0.8361], ["O", 0.8322, 0.6543, 0.599], ["La", 0.9467, 0.3071, 0.8042], ["O", 0.9906, 0.016, 0.6015], ["O", 0.8499, 0.1601, 0.9655], ["N", 0.503, 0.4833, 0.604], ["La", 0.2505, 0.0559, 0.7595], ["N", 0.3149, 0.5182, 0.655], ["La", 0.8092, 0.4776, 0.8672], ["La", 0.6155, 0.0075, 0.7682], ["O", 0.165, 0.8243, 0.6037], ["O", 0.4235, 0.3129, 0.7569], ["La", 0.0199, 0.698, 0.9309], ["La", 0.0275, 0.2766, 0.8765], ["La", 0.6318, 0.7524, 0.8209], ["O", 0.7874, 0.9801, 0.719], ["O", 0.6897, 0.8521, 0.9668], ["La", 0.0223, 0.0615, 0.6907], ["O", 0.0831, 0.9368, 0.9147], ["N", 0.9305, 0.5409, 0.7977], ["O", 0.6603, 0.3544, 0.9657], ["O", 0.8384, 0.2791, 0.8513], ["La", 0.8379, 0.8473, 0.7524], ["La", 0.6164, 0.0464, 0.863], ["La", 0.1992, 0.5105, 0.9353], ["O", 0.1477, 0.3429, 0.6005], ["La", 0.6938, 0.4259, 0.7724], ["O", 0.8786, 0.0601, 0.7852], ["La", 0.1727, 0.4525, 0.6923], ["La", 0.0257, 0.0721, 0.9454], ["N", 0.3621, 0.9642, 0.8605], ["O", 0.3529, 0.6813, 0.9661], ["O", 0.346, 0.6764, 0.7206], ["O", 0.2765, 0.7612, 0.9158], ["O", 0.9775, 0.4437, 0.9057], ["O", 0.7139, 0.4104, 0.7241]]}, "structure_after_r2scan": {"lattice_angstrom": [[9.228, 5.328, 0.0], [-9.228, 5.328, 0.0], [0.0, 0.0, 48.387]], "sites_fractional": [["Si", 0.989, 0.4913, 0.5674], ["Si", 0.1659, 0.8295, 0.5696], ["Si", 0.0022, 0.0035, 0.568], ["Si", 0.1663, 0.3354, 0.5675], ["Si", 0.3373, 0.6692, 0.5677], ["Si", 0.3307, 0.1616, 0.5678], ["Si", 0.4974, 0.4971, 0.5692], ["Si", 0.6662, 0.831, 0.5666], ["Si", 0.5154, 0.0083, 0.5697], ["Si", 0.665, 0.3321, 0.5584], ["Si", 0.8303, 0.6649, 0.5657], ["Si", 0.8326, 0.1673, 0.558], ["C", 0.1625, 0.6616, 0.5555], ["C", 0.3362, 0.9969, 0.5557], ["C", 0.1673, 0.1679, 0.5542], ["C", 0.3335, 0.5004, 0.5542], ["C", 0.5029, 0.8365, 0.554], ["C", 0.4963, 0.3299, 0.5536], ["C", 0.6641, 0.6643, 0.5534], ["C", 0.8339, 0.9998, 0.5533], ["C", 0.6676, 0.1682, 0.5506], ["C", 0.8318, 0.4998, 0.5519], ["C", 0.001, 0.8347, 0.5548], ["C", 1.0, 0.3333, 0.5526], ["Si", 0.1661, 0.666, 0.5156], ["Si", 0.3333, 0.998, 0.5159], ["Si", 0.167, 0.1664, 0.5151], ["Si", 0.3341, 0.5004, 0.5153], ["Si", 0.4995, 0.8334, 0.5152], ["Si", 0.4987, 0.3331, 0.514], ["Si", 0.6648, 0.6659, 0.5149], ["Si", 0.8337, 0.9994, 0.5137], ["Si", 0.6657, 0.1661, 0.5121], ["Si", 0.8336, 0.5007, 0.5132], ["Si", 0.0011, 0.8345, 0.5153], ["Si", 0.0012, 0.3342, 0.5135], ["C", 0.1667, 0.5, 0.5014], ["C", 0.3333, 0.8333, 0.5014], ["C", 0.1667, 1.0, 0.5014], ["C", 0.3333, 0.3333, 0.5014], ["C", 0.5, 0.6667, 0.5014], ["C", 0.5, 0.1667, 0.5014], ["C", 0.6667, 0.5, 0.5014], ["C", 0.8333, 0.8333, 0.5014], ["C", 0.6667, 1.0, 0.5014], ["C", 0.8333, 0.3333, 0.5014], ["C", 0.0, 0.6667, 0.5014], ["C", 0.0, 0.1667, 0.5014], ["Si", 0.1667, 0.5, 0.4623], ["Si", 0.3333, 0.8333, 0.4623], ["Si", 0.1667, 1.0, 0.4623], ["Si", 0.3333, 0.3333, 0.4623], ["Si", 0.5, 0.6667, 0.4623], ["Si", 0.5, 0.1667, 0.4623], ["Si", 0.6667, 0.5, 0.4623], ["Si", 0.8333, 0.8333, 0.4623], ["Si", 0.6667, 1.0, 0.4623], ["Si", 0.8333, 0.3333, 0.4623], ["Si", 0.0, 0.6667, 0.4623], ["Si", 0.0, 0.1667, 0.4623], ["C", 0.1667, 0.6667, 0.4492], ["C", 0.3333, 0.0, 0.4492], ["C", 0.1667, 0.1667, 0.4492], ["C", 0.3333, 0.5, 0.4492], ["C", 0.5, 0.8333, 0.4492], ["C", 0.5, 0.3333, 0.4492], ["C", 0.6667, 0.6667, 0.4492], ["C", 0.8333, 0.0, 0.4492], ["C", 0.6667, 0.1667, 0.4492], ["C", 0.8333, 0.5, 0.4492], ["C", 0.0, 0.8333, 0.4492], ["C", 0.0, 0.3333, 0.4492], ["Si", 0.1667, 0.6667, 0.4102], ["Si", 0.3333, 0.0, 0.4102], ["Si", 0.1667, 0.1667, 0.4102], ["Si", 0.3333, 0.5, 0.4102], ["Si", 0.5, 0.8333, 0.4102], ["Si", 0.5, 0.3333, 0.4102], ["Si", 0.6667, 0.6667, 0.4102], ["Si", 0.8333, 0.0, 0.4102], ["Si", 0.6667, 0.1667, 0.4102], ["Si", 0.8333, 0.5, 0.4102], ["Si", 0.0, 0.8333, 0.4102], ["Si", 0.0, 0.3333, 0.4102], ["C", 1.0, 0.5, 0.3973], ["C", 0.1667, 0.8333, 0.3973], ["C", 0.0, 0.0, 0.3973], ["C", 0.1667, 0.3333, 0.3973], ["C", 0.3333, 0.6667, 0.3973], ["C", 0.3333, 0.1667, 0.3973], ["C", 0.5, 0.5, 0.3973], ["C", 0.6667, 0.8333, 0.3973], ["C", 0.5, 1.0, 0.3973], ["C", 0.6667, 0.3333, 0.3973], ["C", 0.8333, 0.6667, 0.3973], ["C", 0.8333, 0.1667, 0.3973], ["Si", 1.0, 0.5, 0.3582], ["Si", 0.1667, 0.8333, 0.3582], ["Si", 0.0, 0.0, 0.3582], ["Si", 0.1667, 0.3333, 0.3582], ["Si", 0.3333, 0.6667, 0.3582], ["Si", 0.3333, 0.1667, 0.3582], ["Si", 0.5, 0.5, 0.3582], ["Si", 0.6667, 0.8333, 0.3582], ["Si", 0.5, 1.0, 0.3582], ["Si", 0.6667, 0.3333, 0.3582], ["Si", 0.8333, 0.6667, 0.3582], ["Si", 0.8333, 0.1667, 0.3582], ["C", 0.1667, 0.6667, 0.3452], ["C", 0.3333, 0.0, 0.3452], ["C", 0.1667, 0.1667, 0.3452], ["C", 0.3333, 0.5, 0.3452], ["C", 0.5, 0.8333, 0.3452], ["C", 0.5, 0.3333, 0.3452], ["C", 0.6667, 0.6667, 0.3452], ["C", 0.8333, 0.0, 0.3452], ["C", 0.6667, 0.1667, 0.3452], ["C", 0.8333, 0.5, 0.3452], ["C", 0.0, 0.8333, 0.3452], ["C", 0.0, 0.3333, 0.3452], ["H", 0.1667, 0.6667, 0.3231], ["H", 0.3333, 0.0, 0.3231], ["H", 0.1667, 0.1667, 0.3231], ["H", 0.3333, 0.5, 0.3231], ["H", 0.5, 0.8333, 0.3231], ["H", 0.5, 0.3333, 0.3231], ["H", 0.6667, 0.6667, 0.3231], ["H", 0.8333, 0.0, 0.3231], ["H", 0.6667, 0.1667, 0.3231], ["H", 0.8333, 0.5, 0.3231], ["H", 0.0, 0.8333, 0.3231], ["H", 0.0, 0.3333, 0.3231], ["Si", 0.999, 0.4997, 0.9987], ["Si", 0.17, 0.8349, 0.9986], ["Si", 0.0027, 0.0004, 0.0102], ["Si", 0.1625, 0.3292, 0.9997], ["Si", 0.3341, 0.6661, 0.9995], ["Si", 0.3337, 0.1648, 0.999], ["Si", 0.4924, 0.4963, 0.0001], ["Si", 0.6653, 0.8307, 1.0], ["Si", 0.5005, 0.0002, 0.9986], ["Si", 0.6646, 0.338, 0.9999], ["Si", 0.8335, 0.6709, 0.9978], ["Si", 0.8358, 0.1679, 0.9994], ["C", 0.1664, 0.667, 0.012], ["C", 0.3344, 0.9996, 0.0125], ["C", 0.1693, 0.1677, 0.0138], ["C", 0.3282, 0.4974, 0.0131], ["C", 0.5008, 0.8341, 0.0126], ["C", 0.4968, 0.3318, 0.0132], ["C", 0.6647, 0.665, 0.0126], ["C", 0.8334, 0.9995, 0.0134], ["C", 0.6678, 0.1686, 0.0117], ["C", 0.8343, 0.5034, 0.0122], ["C", 0.0018, 0.8326, 0.0131], ["C", 0.999, 0.3335, 0.0129], ["Si", 0.1669, 0.6667, 0.0512], ["Si", 0.3342, 0.9997, 0.0514], ["Si", 0.1685, 0.168, 0.0531], ["Si", 0.3319, 0.4997, 0.0518], ["Si", 0.4995, 0.8329, 0.0515], ["Si", 0.4995, 0.3326, 0.0518], ["Si", 0.6656, 0.6654, 0.0515], ["Si", 0.8322, 0.9999, 0.053], ["Si", 0.6668, 0.1675, 0.0512], ["Si", 0.8332, 0.5006, 0.0513], ["Si", 0.0002, 0.8317, 0.0528], ["Si", 0.9997, 0.3343, 0.0516], ["C", 0.1667, 0.5, 0.0649], ["C", 0.3333, 0.8333, 0.0649], ["C", 0.1667, 1.0, 0.0649], ["C", 0.3333, 0.3333, 0.0649], ["C", 0.5, 0.6667, 0.0649], ["C", 0.5, 0.1667, 0.0649], ["C", 0.6667, 0.5, 0.0649], ["C", 0.8333, 0.8333, 0.0649], ["C", 0.6667, 1.0, 0.0649], ["C", 0.8333, 0.3333, 0.0649], ["C", 0.0, 0.6667, 0.0649], ["C", 0.0, 0.1667, 0.0649], ["Si", 0.1667, 0.5, 0.1041], ["Si", 0.3333, 0.8333, 0.1041], ["Si", 0.1667, 1.0, 0.1041], ["Si", 0.3333, 0.3333, 0.1041], ["Si", 0.5, 0.6667, 0.1041], ["Si", 0.5, 0.1667, 0.1041], ["Si", 0.6667, 0.5, 0.1041], ["Si", 0.8333, 0.8333, 0.1041], ["Si", 0.6667, 1.0, 0.1041], ["Si", 0.8333, 0.3333, 0.1041], ["Si", 0.0, 0.6667, 0.1041], ["Si", 0.0, 0.1667, 0.1041], ["C", 0.1667, 0.6667, 0.1171], ["C", 0.3333, 0.0, 0.1171], ["C", 0.1667, 0.1667, 0.1171], ["C", 0.3333, 0.5, 0.1171], ["C", 0.5, 0.8333, 0.1171], ["C", 0.5, 0.3333, 0.1171], ["C", 0.6667, 0.6667, 0.1171], ["C", 0.8333, 0.0, 0.1171], ["C", 0.6667, 0.1667, 0.1171], ["C", 0.8333, 0.5, 0.1171], ["C", 0.0, 0.8333, 0.1171], ["C", 0.0, 0.3333, 0.1171], ["Si", 0.1667, 0.6667, 0.1561], ["Si", 0.3333, 0.0, 0.1561], ["Si", 0.1667, 0.1667, 0.1561], ["Si", 0.3333, 0.5, 0.1561], ["Si", 0.5, 0.8333, 0.1561], ["Si", 0.5, 0.3333, 0.1561], ["Si", 0.6667, 0.6667, 0.1561], ["Si", 0.8333, 0.0, 0.1561], ["Si", 0.6667, 0.1667, 0.1561], ["Si", 0.8333, 0.5, 0.1561], ["Si", 0.0, 0.8333, 0.1561], ["Si", 0.0, 0.3333, 0.1561], ["C", 1.0, 0.5, 0.169], ["C", 0.1667, 0.8333, 0.169], ["C", 0.0, 0.0, 0.169], ["C", 0.1667, 0.3333, 0.169], ["C", 0.3333, 0.6667, 0.169], ["C", 0.3333, 0.1667, 0.169], ["C", 0.5, 0.5, 0.169], ["C", 0.6667, 0.8333, 0.169], ["C", 0.5, 1.0, 0.169], ["C", 0.6667, 0.3333, 0.169], ["C", 0.8333, 0.6667, 0.169], ["C", 0.8333, 0.1667, 0.169], ["Si", 1.0, 0.5, 0.2081], ["Si", 0.1667, 0.8333, 0.2081], ["Si", 0.0, 0.0, 0.2081], ["Si", 0.1667, 0.3333, 0.2081], ["Si", 0.3333, 0.6667, 0.2081], ["Si", 0.3333, 0.1667, 0.2081], ["Si", 0.5, 0.5, 0.2081], ["Si", 0.6667, 0.8333, 0.2081], ["Si", 0.5, 1.0, 0.2081], ["Si", 0.6667, 0.3333, 0.2081], ["Si", 0.8333, 0.6667, 0.2081], ["Si", 0.8333, 0.1667, 0.2081], ["C", 0.1667, 0.6667, 0.2212], ["C", 0.3333, 0.0, 0.2212], ["C", 0.1667, 0.1667, 0.2212], ["C", 0.3333, 0.5, 0.2212], ["C", 0.5, 0.8333, 0.2212], ["C", 0.5, 0.3333, 0.2212], ["C", 0.6667, 0.6667, 0.2212], ["C", 0.8333, 0.0, 0.2212], ["C", 0.6667, 0.1667, 0.2212], ["C", 0.8333, 0.5, 0.2212], ["C", 0.0, 0.8333, 0.2212], ["C", 0.0, 0.3333, 0.2212], ["H", 0.1667, 0.6667, 0.2433], ["H", 0.3333, 0.0, 0.2433], ["H", 0.1667, 0.1667, 0.2433], ["H", 0.3333, 0.5, 0.2433], ["H", 0.5, 0.8333, 0.2433], ["H", 0.5, 0.3333, 0.2433], ["H", 0.6667, 0.6667, 0.2433], ["H", 0.8333, 0.0, 0.2433], ["H", 0.6667, 0.1667, 0.2433], ["H", 0.8333, 0.5, 0.2433], ["H", 0.0, 0.8333, 0.2433], ["H", 0.0, 0.3333, 0.2433], ["Sc", 0.9784, 0.9804, 0.8102], ["N", 0.0555, 0.1768, 0.8349], ["La", 0.1681, 0.993, 0.8662], ["O", 0.5645, 0.054, 0.9104], ["La", 0.203, 0.6643, 0.867], ["O", 0.6194, 0.525, 0.8587], ["N", 0.7153, 0.59, 0.654], ["O", 0.1657, 0.71, 0.8185], ["O", 0.6873, 0.8432, 0.5997], ["O", 0.3194, 0.1559, 0.9658], ["O", 0.8409, 0.0058, 0.9071], ["O", 0.6049, 0.6198, 0.7199], ["O", 0.787, 0.9066, 0.6557], ["O", 0.3308, 0.1613, 0.6011], ["O", 0.0091, 0.2116, 0.6576], ["La", 0.1466, 0.5738, 0.6306], ["La", 0.3804, 0.0079, 0.6324], ["O", 0.1489, 0.3046, 0.9665], ["O", 0.5557, 0.7428, 0.7703], ["La", 0.6593, 0.4145, 0.6241], ["N", 0.9811, 0.6705, 0.8673], ["La", 0.7482, 0.2522, 0.9351], ["La", 0.9401, 0.8069, 0.633], ["O", 0.5015, 0.0005, 0.9648], ["N", 0.1795, 0.4234, 0.7842], ["La", 0.3309, 0.0216, 0.9314], ["O", 0.3273, 0.1793, 0.8947], ["O", 0.3511, 0.6801, 0.6012], ["O", 0.137, 0.9635, 0.6618], ["La", 0.2037, 0.8182, 0.6947], ["La", 0.4358, 0.2552, 0.7053], ["La", 0.8094, 0.5761, 0.6967], ["La", 0.253, 0.2751, 0.6361], ["La", 0.5192, 0.8242, 0.9323], ["La", 0.4457, 0.4276, 0.891], ["N", 0.9722, 0.8178, 0.7829], ["N", 0.228, 0.0503, 0.8123], ["O", 0.1996, 0.2413, 0.7058], ["O", 0.1642, 0.839, 0.9651], ["O", 0.7228, 0.4678, 0.9129], ["O", 0.9744, 0.8265, 0.7152], ["Sc", 0.9595, 0.6906, 0.8179], ["La", 0.3972, 0.5064, 0.7538], ["O", 0.3556, 0.0309, 0.7203], ["O", 0.6766, 0.1895, 0.7826], ["La", 0.5341, 0.6679, 0.6326], ["O", 0.5226, 0.9127, 0.8151], ["N", 0.0386, 0.5839, 0.6758], ["O", 0.5915, 0.6445, 0.9169], ["La", 0.7804, 0.765, 0.8829], ["Sc", 0.6558, 0.5386, 0.9459], ["La", 0.1304, 0.6081, 0.7751], ["La", 0.2897, 0.303, 0.8118], ["O", 0.3921, 0.8486, 0.6651], ["O", 0.3163, 0.8749, 0.7726], ["O", 0.9988, 0.4939, 0.9647], ["La", 0.5377, 0.7697, 0.6965], ["N", 0.5803, 0.0593, 0.6026], ["Sc", 0.3265, 0.9152, 0.8156], ["O", 0.9484, 0.4566, 0.5999], ["O", 0.4645, 0.2382, 0.6554], ["O", 0.5856, 0.7932, 0.8656], ["La", 0.8261, 0.0792, 0.6248], ["O", 0.2353, 0.4397, 0.8873], ["N", 0.8442, 0.6947, 0.9628], ["O", 0.5298, 0.5031, 0.797], ["O", 0.4808, 0.491, 0.9669], ["O", 0.8571, 0.8208, 0.8363], ["O", 0.8256, 0.6421, 0.5985], ["La", 0.9025, 0.2544, 0.805], ["O", 0.9921, 0.0113, 0.6017], ["O", 0.8429, 0.1547, 0.9659], ["N", 0.497, 0.4811, 0.6038], ["La", 0.212, 0.0105, 0.7606], ["N", 0.3057, 0.5064, 0.6572], ["La", 0.7908, 0.4402, 0.8675], ["La", 0.5702, 0.965, 0.7653], ["O", 0.1614, 0.8217, 0.6036], ["O", 0.3803, 0.2692, 0.7599], ["La", 0.0042, 0.6707, 0.9297], ["La", 0.9974, 0.2263, 0.8778], ["La", 0.6081, 0.7308, 0.8182], ["O", 0.7363, 0.9459, 0.7203], ["O", 0.6835, 0.8485, 0.9665], ["La", 0.981, 0.0323, 0.6912], ["O", 0.0472, 0.903, 0.9142], ["N", 0.8903, 0.4911, 0.7996], ["O", 0.6602, 0.3539, 0.9663], ["O", 0.8131, 0.2358, 0.8523], ["La", 0.795, 0.8086, 0.7513], ["La", 0.5843, 0.0051, 0.8625], ["La", 0.1801, 0.4771, 0.9357], ["O", 0.1453, 0.3386, 0.6005], ["La", 0.657, 0.3851, 0.7741], ["O", 0.8288, 0.9992, 0.7874], ["La", 0.1445, 0.4308, 0.693], ["La", 0.93, 0.9778, 0.9468], ["N", 0.3311, 0.9183, 0.8596], ["O", 0.3416, 0.6657, 0.9659], ["O", 0.3126, 0.6407, 0.7211], ["O", 0.2538, 0.7231, 0.9151], ["O", 0.956, 0.3966, 0.9063], ["O", 0.6738, 0.3818, 0.7255]]}, "definitions": "The barrier for holes is the channel's valence edge less the insulator's, and that for electrons is the insulator's conduction edge less the channel's. By our own rule, the glass's valence edge passes over one filled level for every 20 anions, which in oxides usually puts it 0.2 to 0.7 eV under the highest, and with nitrogen can put it further. Its conduction edge passes over up to as many empty levels that are spread over fewer than ten atoms.", "run_times": ["r²SCAN and HSE06 on the channel's crystal (8 atoms): 8 s on 16 vCPUs (Intel Xeon).", "melt, quench and vibrations of the glass with PET-MAD, 6 runs (92 atoms): 1,493 to 1,580 s each on 4 vCPUs (AMD EPYC).", "r²SCAN relaxation of the glass in the DFT code, 6 runs (92 atoms): 249 to 747 s each on 16 vCPUs (AMD EPYC, Intel Xeon).", "levels of the glass in the DFT code, once with HSE06 and twice with dielectric-dependent PBE0, 6 runs (92 atoms): 270 to 1,005 s each on 16 vCPUs (AMD EPYC, Intel Xeon).", "melt and quench of the insulator on the channel with PET-MAD, 10 runs (271 atoms): 1,049 to 1,823 s each on 16 vCPUs (AMD EPYC).", "r²SCAN relaxation of the stack in the DFT code, 10 runs (367 atoms): 243 to 1,131 s each on 16 vCPUs (AMD EPYC, Intel Xeon)."]}